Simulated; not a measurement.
{"formula": "Sc2FePt", "space_group": "P4/mmm", "property": "magnetic moments under pressure", "method": {"name": "r²SCAN, from cells of slightly less and more volume with the shape and atoms relaxed, at 0 K", "program": "dft", "known_error": "In our tests of r²SCAN on three strongly magnetic metals, the net moment's fall with pressure was within 12% of the measured one in two of them, but three times too small in YFe₂, and in 29 crystals whose d ln m/d ln V was 1 or more, another meta-GGA found no magnetic order in half, and typically differed by a factor of two in the rest."}, "notes": ["The values leave out spin–orbit coupling.", "The remaining notes are on the crystal's structure and ground state.", "r²SCAN puts the magnetic metals Cr, Fe and Co too low in energy beside many of their compounds, so one that has been made can seem unstable, most of all where that element is among its competing phases.", "r²SCAN can give a metal moments that are too large, or that the real one lacks, and can choose the wrong order."], "caution": "Some of these results are doubtful; see the notes after them.", "values": {"log_moment_slope_with_log_volume": 1.24, "hydrostatic_bulk_modulus_GPa": 98.6}, "structure": {"cell": {"a": 3.231, "c": 6.569}, "sites": [["Sc", "2g", 0, 0, 0.247], ["Fe", "1c", 0.5, 0.5, 0], ["Pt", "1d", 0.5, 0.5, 0.5]], "relaxed_in": "r²SCAN", "starting_structure": "a calculated one from the Alexandria database"}, "ground_state": {"method": "r²SCAN", "program": "dft", "energy_above_hull_meV_per_atom": 141, "magnetic_order": "ferromagnetic"}, "notes_on_the_results": {"notes": ["With 2% less and more volume (steps of 0.02 in ln V), and the shape and atoms relaxed, in the same magnetic order, the pressure changes by +2.04 and −1.91 GPa, which is a bulk modulus of 98.6 GPa. Each 1% of volume changes a by 0.29% and c by 0.42%.", "The integral of the spin density's size, which is 0.94 μB per atom, changes by −2.55% when squeezed and by +2.42% when stretched, so d ln m/d ln V is 1.24. The net moment changes by −0.096 and +0.091 μB per formula unit.", "Its elastic constants didn't settle whether the structure is mechanically stable, and these results are for it with its symmetry kept."]}, "run_times": {"this_property": ["r²SCAN relaxation in a fixed cell, 5 runs (4 atoms, 3,072 k-points, spin-polarised): from 9 s (2 steps) to 30 s (3 steps) on 16 vCPUs, summing to 80 s."]}}